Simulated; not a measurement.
{"formula": "Ta5S8", "space_group": "C2/m", "property": "surface energy and work function", "of": {"face": "(0 0 1)", "termination": "TaS, with S at 0.56 Å beneath it as cut"}, "method": {"name": "r²SCAN+rVV10 on a slab", "program": "dft", "known_error": "In our r²SCAN tests on four faces of Fe and Ni, work functions were 0.25 to 1.0 eV too low, and Fe's mean surface energy matched measurement; other magnets' are untested."}, "notes": ["The slab was started in the crystal's magnetic order, and no other was tried at the face.", "The surface stress is rough: in our test on one face of a metal, it went from 0.8 to 1.9 N/m with the mesh and the thickness.", "Layers, chains or molecules can stay where the learned potential left them, with forces under the limit, so the outer atoms' moves are unsure.", "The cut breaks 9.6 Ta–S (2.48 to 2.51 Å) and 9.6 Ta–Ta (3.34 Å) bonds per nm², for the two new faces together.", "The slab is bare and stoichiometric. A learned potential (PET-OMat) chose its cut and starting positions, from which r²SCAN+rVV10 relaxed it, with its middle held. A reconstruction may have been missed, and no other thickness was tried.", "The values leave out spin–orbit coupling."], "caution": "The crystal's structure or ground state is in some doubt; see the notes after the results.", "values": {"surface_energy_J_per_m2": 1.41, "work_function_eV": 4.63, "tensile_surface_stress_averaged_over_directions_N_per_m": 0.8, "outer_atoms_move_out_from_slab_middle_A": {"S": 0.03, "Ta": -0.31}}, "structure": {"cell": {"a": 25.487, "b": 3.261, "c": 5.747, "beta": 102.03}, "sites": [["Ta", "2a", 0, 0, 0], ["Ta", "4i", 0.1293, 0, 0.1302], ["Ta", "4i", 0.3717, 0, 0.3631], ["S", "4i", 0.0637, 0, 0.7393], ["S", "4i", 0.1914, 0, 0.8587], ["S", "4i", 0.3093, 0, 0.6411], ["S", "4i", 0.4371, 0, 0.7548]], "relaxed_in": "r²SCAN+rVV10", "starting_structure": "a calculated one from the Materials Project", "slab": {"atoms": 52, "thickness_A": 11.2, "surface_cell": {"a": 6.52, "b": 12.85, "gamma": 82.7}}}, "ground_state": {"method": "r²SCAN+rVV10", "program": "dft", "energy_above_hull_meV_per_atom": 35, "magnetic_order": "antiferromagnetic"}, "notes_on_the_results": {"notes": ["The remaining notes are on the crystal's structure and ground state.", "The crystal lies 35 meV per atom above another structure of this formula, one built by analogy with a form of Nb₄VS₈, in space group P6_3/mmc.", "Only some starts reach its moments, and DFT often gives such a metal moments that the real one lacks, so this one's may not be real.", "Spin–orbit coupling takes the ground state's largest spin moment from 0.18 to 0.12 μB."]}, "run_times": {"this_property": ["The learned potential PET-OMat, first guess at the structure, which DFT may not use (26 atoms): 14 s on 4 vCPUs (AMD EPYC).", "The learned potential PET-OMat, screening and relaxations of candidate slabs, 6 runs: from 10 s (at most 96 atoms) to 3.8 min (at most 161 atoms, 5 faces) on 16 vCPUs (AMD EPYC), summing to 12 min.", "r²SCAN+rVV10 relaxation in a fixed cell, 3 runs (spin-polarised, cell with vacuum): from 4.2 min (52 atoms, 18 k-points, 9 steps) to 11 min (130 atoms, 9 k-points, 8 steps) on 16 vCPUs (AMD EPYC), summing to 21 min.", "r²SCAN+rVV10 single point, 6 runs (spin-polarised): from 2.5 min (26 atoms, 504 k-points) to 8.6 min (130 atoms, 20 k-points, cell with vacuum) on 16 vCPUs (AMD EPYC), summing to 29 min.", "Together these used 17 vCPU-hours.", "These runs were for 3 cuts of its faces together."]}}